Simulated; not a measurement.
{"molecule": "TeMe(NCO)", "what": "The cross section and rate for the ionisation of (isocyanato)(methyl)tellurium by electrons, with its polarisability, in the gas", "formula": "C2H3NOTe", "ligands": {"Me": "methyl", "NCO": "isocyanato"}, "about": "Each species is calculated as one molecule in vacuum, in its lowest form found. Molecules are chosen to fill series, and some have never been made.", "series": ["The ions of MMe(NCO), in the gas", "The ions of Te(NCO)X, in the gas", "The ions of TeMeX, in the gas", "The ions of TeMe₂₋ₙ(NCO)ₙ, in the gas"], "method": {"structure": "The lowest form found of the neutral, a singlet, from starts that the learned potential OrbMol-v2 proposed. It was relaxed in ωB97X-D3(BJ), in PySCF.", "cross_section": "The binary-encounter-Bethe (BEB) model of Kim and Rudd (Phys. Rev. A 50, 3954), a formula with no fitted constant, on the binding and kinetic energies of Hartree–Fock orbitals from PySCF 2.15.1. Those are in def2-TZVP. The level with the largest share (94%) of the orbital that ωB97X-D3(BJ)'s ion lacks is moved to ωB97M-V's vertical ionisation energy, as is any that lies above that, and the others keep Hartree–Fock's energies, which are often too deep. The rates depend strongly on those levels, so they're rougher than the peak. It's the total over all the ions that a collision gives, but leaves out excitation followed by autoionisation. Orbitals of like energies are listed together. Atoms beyond Ne have that basis uncontracted, and SBKJC core potentials, after Huo and Kim (Chem. Phys. Lett. 319, 576). Ionisation from those cores is left out.", "on_G₀W₀'s_levels": "The same sum, on ωB97X-D3(BJ)'s orbitals in that basis, with their binding energies from PySCF's G₀W₀ (density-fitted, by analytic continuation), and with no level moved. Each estimates a band of the photoelectron spectrum, without spin–orbit coupling, though beyond about 20 eV a real band often breaks up into satellites. Levels that DFT puts deeper than 40 eV only keep DFT's energies, and are marked so. A level's make-up is Löwdin's, in the free atoms' orbitals.", "dipole_and_polarisability": "ωB97M-V without its VV10 term, in PySCF, with all electrons in x2c-TZVPPall and diffuse functions. The polarisability is the electronic part alone, from the dipole in small static fields."}, "checks_against_measurements": ["On 13 measured peak cross sections of main-group molecules (etchants, CO2 and halides of Si, Ga, Ge and Sn), BEB on Hartree–Fock's levels is off by a mean of 1.54 Å² (20.6%), and it misses the limits that were set beforehand (20% in values, 50% in their differences, and 85% of those with the right sign). Its mean signed error is -9.8%, and its largest is 3.71 Å². Its differences between related molecules are 38% off, and 10 of the 11 that are clearly not zero have the right sign. On those 13, BEB on G₀W₀'s levels is off by 22.7%, and misses the limits too. On 7 more (alcohols, oxides of nitrogen and C2H2), which are too few to judge, the two are off by 12.5% and 20.6%, or 16.1% and 19.5% with a rough value for SiMe4.", "The rates, and the cross sections away from the peak, aren't checked.", "On 240 measured photoelectron bands up to 20 eV, of 50 small closed-shell molecules with no metal (matched in order), G₀W₀ is off by a mean of 0.24 eV (1.6%) and at most 1.0 eV, which passes the limit of 3% that was set beforehand. On 58 measured first bands of closed shells, many with heavy atoms, G₀W₀ is off by a mean of 0.15 eV (1.3%) and at most 0.5 eV, which passes the limit of 3% that was set beforehand. Radicals' aren't checked.", "On 16 measured polarisabilities (of hydrides, halides, three metallocenes and OsO4), ωB97M-V is off by a mean of 0.31 Å³ (3.6%), which passes the limit of 6% that was set beforehand, as do its trends. It had no case like this one, so this counts as unchecked."], "vertical_ionisation_energy_eV": {"ωB97M-V": 8.3, "PBE0-D3(BJ)": 8.2, "r²SCAN-D4": 8.09, "B2GP-PLYP-D3(BJ)": 8.24, "CCSD(T)": 8.33}, "Hartree–Fock_orbitals_[binding_eV,kinetic_eV,electrons]": [[8.3, 18.1, 2, "moved to the ionisation energy"], [11.2, 32.2, 2], [12.5, 46.3, 2], [13.2, 37.4, 2], [15.8, 31.7, 2], [16.3, 25.9, 2], [17.1, 33.6, 2], [17.4, 45.5, 4], [19.7, 68.0, 2], [22.7, 28.9, 2], [27.0, 29.5, 2], [33.9, 57.6, 2], [39.6, 74.9, 2], [308.2, 435.9, 4], [424.0, 601.9, 2], [560.6, 794.4, 2]], "BEB_cross_section_Å²": {"10 eV": 0.493, "12 eV": 1.12, "15 eV": 2.33, "20 eV": 4.59, "30 eV": 8.11, "50 eV": 11.0, "70 eV": 11.6, "100 eV": 11.2, "200 eV": 8.9, "500 eV": 5.23, "1000 eV": 3.17}, "its_peak": {"eV": 73, "Å²": 11.6}, "BEB_rate_coefficient_for_Maxwellian_electrons_m³_per_s": {"kT = 2 eV": {"value": 5.8e-16, "with_the_methods'_highest_and_lowest_ionisation_energies": [5.7e-16, 6.6e-16]}, "kT = 3 eV": {"value": 3.5e-15, "with_the_methods'_highest_and_lowest_ionisation_energies": [3.5e-15, 3.8e-15]}, "kT = 5 eV": {"value": 1.9e-14, "with_the_methods'_highest_and_lowest_ionisation_energies": [1.9e-14, 2e-14]}, "kT = 10 eV": {"value": 8.6e-14, "with_the_methods'_highest_and_lowest_ionisation_energies": [8.5e-14, 8.8e-14]}}, "on_G₀W₀'s_levels": {"G₀W₀_levels_[binding_eV,kinetic_eV,electrons,make-up]": [[8.2, 21.0, 2, "82% Te 5p"], [10.7, 40.1, 2, "33% N 2p, 21% Te 5p"], [11.5, 47.4, 2, "48% N 2p, 36% O 2p"], [12.4, 34.1, 2, "28% Te 5p, 26% C 2p"], [14.6, 34.0, 2, "43% C 2p, 27% H 1s"], [15.2, 26.5, 2, "59% C 2p, 34% H 1s"], [15.7, 40.3, 4, "31% C 2p, 23% O 2p"], [15.7, 44.7, 2, "38% O 2p, 38% C 2p"], [17.2, 68.1, 2, "58% O 2p, 21% O 2s"], [20.4, 28.0, 2, "37% Te 5s, 23% N 2p"], [23.6, 28.5, 2, "42% C 2s, 28% H 1s"], [28.7, 58.5, 2, "46% N 2s, 27% C 2p"], [33.6, 76.0, 2, "55% O 2s"], [281.7, 435.4, 4, "99% C 1s", "DFT's"], [392.7, 601.3, 2, "100% N 1s", "DFT's"], [524.0, 793.7, 2, "100% O 1s", "DFT's"]], "BEB_cross_section_Å²": {"10 eV": 0.492, "12 eV": 1.17, "15 eV": 2.52, "20 eV": 5.28, "30 eV": 9.21, "50 eV": 12.3, "70 eV": 12.9, "100 eV": 12.5, "200 eV": 9.84, "500 eV": 5.76, "1000 eV": 3.49}, "its_peak": {"eV": 72, "Å²": 12.9}, "BEB_rate_coefficient_for_Maxwellian_electrons_m³_per_s": {"kT = 2 eV": 6.2e-16, "kT = 3 eV": 3.9e-15, "kT = 5 eV": 2.1e-14, "kT = 10 eV": 9.7e-14}, "agreement": "Its first level, at 8.22 eV, is 1% below ωB97M-V's vertical ionisation energy without its spin–orbit shift. Its peak is 11% above that on Hartree–Fock's levels, and its rate at kT = 3 eV is 10% above theirs."}, "in_ωB97M-V": {"dipole_moment_D": 3.53, "mean_polarisability_Å³": 11.3}, "atoms_in_ωB97X-D3(BJ)_Å": "Te 0.000 0.000 0.000; C -0.740 1.482 -1.309; H -1.824 1.413 -1.359; H -0.311 1.282 -2.292; H -0.426 2.463 -0.961; O -1.140 0.212 3.869; C -1.052 0.447 2.727; N -1.021 0.755 1.563", "run_times": ["ωB97X-D3(BJ) relaxations of a neutral species, with its vibrations, and its single points in four functionals and with spin–orbit coupling, and its ions at that structure, its Hartree–Fock orbitals and its dipole in small fields, in PySCF (8 atoms): 646 s on 4 vCPUs (AMD EPYC).", "ωB97X-D3(BJ) single points of a neutral and its cation, with the neutral's Hartree–Fock orbitals and G0W0 levels, in PySCF (8 atoms): 29 s on 4 vCPUs (Intel Xeon)."]}